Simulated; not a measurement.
{"formula": "NaY(BH4)4", "space_group": "C222_1", "property": "band gap", "method": {"name": "HSE06, without phonons or spin–orbit coupling, but for the values that name the coupling", "program": "dft"}, "notes": ["HSE06's band edges were sought on its k-mesh, at points where the ground state's bands lie at or near their edges, and where its own levels pointed to a narrower gap. So a place that symmetry doesn't fix is usually taken from those bands, and is only rough.", "Coordinates of k are in the reciprocal axes of the conventional cell."], "structure": {"cell": {"a": 8.561, "b": 12.145, "c": 9.133}, "sites": [["Na", "4a", 0.0645, 0, 0], ["Y", "4b", 0, 0.6547, 0.25], ["B", "8c", 0.0019, 0.2276, 0.9698], ["B", "8c", 0.2382, 0.4614, 0.7508], ["H", "8c", -0.0003, 0.1729, 0.4211], ["H", "8c", 0.0314, 0.3241, 0.9998], ["H", "8c", 0.102, 0.1976, 0.8807], ["H", "8c", 0.125, 0.2255, 0.5942], ["H", "8c", 0.1411, 0.4948, 0.8395], ["H", "8c", 0.1438, 0.0149, 0.7433], ["H", "8c", 0.1755, 0.466, 0.6291], ["H", "8c", 0.236, 0.1362, 0.2764]], "relaxed_in": "r²SCAN", "starting_structure": "a calculated one from the Materials Project"}, "values": {"band_gap_eV": 7.22, "gap_type": "indirect", "valence_top_at": "near k = (0.5, 0.5, 0.33)", "conduction_bottom_at": "near k = (0, 1, 0.25)", "least_direct_gap_eV": 7.3, "least_direct_gap_at": "near k = (0, 1, 0.25)", "band_gap_with_spin_orbit_eV": 7.22}, "ground_state": {"method": "r²SCAN", "program": "dft", "energy_above_hull_meV_per_atom": 14, "band_gap_eV": 6.4, "magnetic_order": "none"}, "notes_on_the_results": {"notes": ["Spin–orbit coupling doesn't change the gap in r²SCAN on this structure, and so is taken not to change HSE06's."], "on_the_method": {"known_error": "In our tests on 19 crystals other than halides to which it gave over 6 eV, HSE06 missed the measured gap, mostly an edge of absorption, by 0.65 eV on average, and was usually too narrow."}}, "run_times": {"this_property": ["HSE06 single point with band energies (44 atoms, 16 k-points, bands at 5 k-points): 31 s on 16 vCPUs (AMD EPYC).", "r²SCAN+SOC single point with band energies (44 atoms, 3×3×3 k-mesh, with a search for the band edges over many further k-points): 62 s on 16 vCPUs (AMD EPYC).", "Together these used 25 vCPU-minutes.", "Of these, the runs added for a study of the band edges with spin–orbit coupling (methods run: r²SCAN+SOC) used 17 vCPU-minutes.", "A calculation may also rest on runs that weren't added for it."]}}